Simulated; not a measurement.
{"formula": "Sn5W8O22", "space_group": "P6_3/m", "property": "point defect", "of": {"defect": "O vacancy", "site": ["O", "2a", 0, 0, 0.25]}, "method": {"name": "r²SCAN supercell at one k-point, searched from several starting structures in PBEsol, corrected for its size, and set against HSE06's band edges", "program": "VASP 6.6.1, with our DFT code for the band edges and the permittivity, and pydefect 0.10.1 for the correction", "known_error": "Seven anion vacancies' levels were 0.6 eV from measured ones on average; formation energies were 0.5 eV off for Schottky and Frenkel pairs, nearly all in halides, and a like calculation of neutral oxygen vacancies was 0.8 eV off."}, "notes": ["The remaining notes are on the crystal's structure and ground state.", "The gap in r²SCAN is typically 20 to 30% too narrow, by our tests."], "caution": "Some of these results are doubtful; see the notes after them.", "values": {"host_band_gap_eV": 2.36, "stable_charges": [2, 1, 0], "transition_levels": [{"charges": "+2/+1", "above_valence_band_eV": 1.04, "below_conduction_band_eV": 1.31}, {"charges": "+1/0", "above_valence_band_eV": 1.35, "below_conduction_band_eV": 1.01}], "formation_energy_with_fermi_level_at_valence_band_top_eV": {"+2": -1.25, "+1": -0.21, "0": 1.14, "-1": 3.5, "-2": 5.99}, "formation_energy_with_fermi_level_in_mid_gap_eV": 0.97, "growth_for_these_energies": {"favours_the_defect": "most", "chemical_potentials_from_elements_at_0_K_eV": {"O": -2.93}, "in_equilibrium_with": ["the phases into which the crystal would decompose, in its place", "solid W₁₇O₄₇ from the Materials Project", "solid W₁₈O₄₉ from the Materials Project"]}, "unpaired_electrons": {"+2": 0, "+1": 1, "0": 0}, "capture_of_a_carrier": {"charge_before": 2, "captures": "electron", "zero_phonon_line_eV": 1.31, "relaxation_energy_eV": 0.57, "mean_phonon_energy_meV": 23, "huang_rhys_factor": null, "classical_barrier_to_nonradiative_capture_eV": 0.25, "emission_peak_if_radiative_eV": 0.75, "emission_width_at_300_K_eV": 0.42}}, "structure": {"cell": {"a": 7.735, "c": 18.634}, "sites": [["Sn", "4f", "1/3", "2/3", 0.0681], ["Sn", "6h", 0.1153, 0.3109, 0.25], ["W", "4f", "1/3", "2/3", 0.6702], ["W", "12i", 0.0561, 0.2225, 0.5599], ["O", "2a", 0, 0, 0.25], ["O", "6h", 0.4656, 0.1657, 0.25], ["O", "12i", 0.0563, 0.2334, 0.1224], ["O", "12i", 0.1219, 0.465, 0.6246], ["O", "12i", 0.1336, 0.72, 0.0029]], "relaxed_in": "r²SCAN", "starting_structure": "a calculated one from the Open Quantum Materials Database"}, "ground_state": {"method": "r²SCAN", "program": "our DFT code", "energy_above_hull_meV_per_atom": 6, "magnetic_order": "none"}, "notes_on_the_results": {"notes": ["Charges from +2 to −2 were calculated, in a supercell of 210 atoms whose images lie 13.4 Å apart. There, at one mean-value k-point, away from Γ, VASP relaxed 17 defect structures with PBEsol, and then, with r²SCAN, the best at each charge that the defect held. A relaxation stops, often at its first step in the second functional, once it is predicted to gain under 4 meV more in the first or 8 meV in the second, and that gain is counted. One that runs out of steps may have up to 50 meV left. The size correction (after Kumagai and Oba) uses a static permittivity of 16 to 25 by axis. Of three sites it is on the one that is lowest at a charge of 0, by 0.69 and 1.38 eV in PBEsol. Its other charges were started only there, and on another site its levels may differ. Of the five sites that O has, only three were calculated.", "Aligned by the mean electrostatic potential, HSE06's valence-band top lies 0.32 eV below r²SCAN's, and its conduction-band bottom 0.38 eV above r²SCAN's, whose gap is 1.66 eV with the supercell's settings. These values leave out spin–orbit coupling, which narrows the ground state's gap by 0.07 eV. Unless it is said below, a deep level stays put while those edges move, so its depth changes by that edge's shift.", "No negative state was found to be stable in the gap (though the crossing (0/−1) lies only 0.01 eV inside the conduction band).", "At a charge of 0, its 3 nearest Sn (at first 2.11 Å away) move about 0.1 Å inwards. At a charge of +1, with one unpaired electron and 56% of the atoms' spin on three Sn, its 3 nearest Sn (at first 2.11 Å away) move about 0.05 Å inwards. At a charge of +2, its 3 nearest Sn (at first 2.11 Å away) move about 0.45 Å outwards.", "These energies put the crystal 6 meV per atom above its competing phases of other formulas, which is within the functional's error, so it is taken as level with them, which narrows the chemical potentials' range or fixes them.", "At a charge of +2 the defect can capture an electron from the conduction-band bottom, which frees 1.31 eV. The atoms then move, by 10.0 amu^½ Å in mass-weighted distance, and give 0.57 eV to phonons, so the emission peaks at 0.75 eV. Of that relaxation, 0.12 eV is the correction for the cell's size, mostly for the ions' polarisation beyond it. The motion and its forces are only those within the cell. By the forces that set off that motion, the phonons' mean energy is 23 meV, and so the Huang–Rhys factor is 24. That makes the band 0.27 eV wide at half its height in the cold, and 0.42 eV at 300 K. The two states' parabolas cross 0.25 eV up, which is the classical barrier to capture without light. Any error in HSE06's gap passes into these energies. Stiff modes rule the phonons' mean energy, and far softer ones the atoms' motion, so that Huang–Rhys factor can't be trusted. The electron is taken from its band's edge, though by this method it first traps itself in this crystal, by perhaps 0.20 eV, which would lower the zero-phonon line by as much. In our tests in GaN, this method's emission peaks were 0.15 to 0.9 eV too low.", "O₂ is taken as no richer than at 1000 K and 1 bar, and all else is at 0 K. With the Fermi level less than 0.62 eV above the valence-band top its energy is below zero, so it would form until it had pushed the Fermi level back.", "At a charge of −1 and −2, where it isn't stable, the last carriers may be the band's own, which only so small a cell holds near the defect."]}, "run_times": {"this_property": ["Our DFT code, HSE06 single point with band energies (70 atoms, 9 k-points, bands at 1 k-point): 3.8 min on 32 vCPUs (AMD EPYC).", "Our DFT code, r²SCAN single point with band energies (70 atoms, 32 k-points, bands at 4 k-points): 19 s on 16 vCPUs (AMD EPYC).", "Our DFT code, r²SCAN DFPT Γ-point phonons, permittivity and Born charges with their ground state (70 atoms, 32 k-points, further k-points of its own for the field's response): 17 min on 16 vCPUs (AMD EPYC).", "pydefect, finite-size charge corrections, 17 runs: 2 to 4 s each on 4 vCPUs, summing to 53 s.", "Its runs, timed or not, include those on the perfect crystal, and any on an element, but not those behind its hull of competing phases."]}}